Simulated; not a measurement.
{"formula": "MgHfRhCu", "space_group": "F-43m", "property": "relaxed structure and formation energy", "method": {"name": "r²SCAN", "program": "dft", "known_error": "On alloys and other crystals with few anions or none in our tests, it missed measured formation enthalpies by 0.05 eV per atom and volumes by 1.5% on average. Its competing phases and elements may have used any of our builds. Put on one zero, their energies agreed within 0.13 meV per atom in nine of ten, but about one magnetic run in fifty ended in another state."}, "notes": ["A learned potential took the relaxation's first steps, and DFT finished it. No distortion of lower symmetry was looked for, except any that an order of spins or orbitals brings, so the crystal may be unstable against one.", "The values with spin–orbit coupling rest on a further run, with no atom moved. All the others leave it out.", "The hull is built from a list of measured and predicted phases of these elements, in the same method. Most of those were relaxed by a learned potential and then loosely by DFT, which in a few left the potential's cell as it was.", "In our tests the cohesive energies of 22 transition metals missed by 0.4 eV per atom on average, and a compound carries its elements' errors in proportion.", "The states at the Fermi level are averaged over about 0.1 eV.", "Our list of phases has no other structure of this formula, so none was compared."], "structure": {"cell": {"a": 6.343}, "sites": [["Mg", "4a", 0, 0, 0], ["Hf", "4b", 0.5, 0.5, 0.5], ["Rh", "4c", 0.25, 0.25, 0.25], ["Cu", "4d", 0.75, 0.75, 0.75]], "relaxed_in": "r²SCAN", "before_relaxation": {"source": "a calculated one from the Alexandria database", "space_group": "F-43m", "cell": {"a": 6.389}, "sites": [["Mg", "4a", 0, 0, 0], ["Hf", "4b", 0.5, 0.5, 0.5], ["Rh", "4c", 0.25, 0.25, 0.25], ["Cu", "4d", 0.75, 0.75, 0.75]]}}, "values": {"formation_energy_eV_per_atom": -0.455, "energy_above_hull_meV_per_atom": 75, "cohesive_energy_eV_per_atom": 4.81, "band_gap_eV": 0.0, "states_at_fermi_level_per_eV_per_atom": 0.62, "unenhanced_sommerfeld_coefficient_mJ_per_K2_per_mol_of_atoms": 1.45, "density_g_per_cm3": 9.61, "volume_Å3_per_atom": 15.95, "magnetic_order": "none", "formation_energy_with_spin_orbit_eV_per_atom": -0.458, "band_gap_with_spin_orbit_eV": 0.0, "states_at_fermi_level_with_spin_orbit_per_eV_per_atom": 0.63, "dimensions_of_bonding": 3, "is_polar": false, "nearest_neighbours_Å": {"Hf–Rh": 2.75, "Mg–Cu": 2.75}, "neighbours": {"Mg": "4 Cu at 2.75 Å, 4 Rh at 2.75 Å and 6 Hf at 3.17 Å", "Hf": "4 Rh at 2.75 Å, 4 Cu at 2.75 Å and 6 Mg at 3.17 Å", "Rh": "4 Hf at 2.75 Å, 4 Mg at 2.75 Å and 6 Cu at 3.17 Å", "Cu": "4 Mg at 2.75 Å, 4 Hf at 2.75 Å and 6 Rh at 3.17 Å"}, "lowest_mixture_of_other_formulas": [{"formula": "MgHfRh2", "space_group": "Fm-3m", "share_of_atoms": 0.5, "formation_energy_eV_per_atom": -0.906, "structure_is_from": "the Materials Project"}, {"formula": "Hf7Cu10", "space_group": "Cmce", "share_of_atoms": 0.304, "formation_energy_eV_per_atom": -0.19, "structure_is_from": "the Materials Project"}, {"formula": "Mg2Cu", "space_group": "Fddd", "share_of_atoms": 0.179, "formation_energy_eV_per_atom": -0.095, "structure_is_from": "the Materials Project"}, {"formula": "MgCu2", "space_group": "Fd-3m", "share_of_atoms": 0.018, "formation_energy_eV_per_atom": -0.126, "structure_is_from": "the Materials Project"}], "energy_above_that_mixture_meV_per_atom": 75}, "notes_on_the_results": {"notes": ["The formation energy is relative to hcp Mg, hcp Hf, fcc Rh and fcc Cu.", "No lower state came from starting with parallel or opposed spins."]}, "run_times": {"relaxation_and_ground_state": ["The learned potential PET-MAD, first guess at the structure, which DFT may not use (4 atoms): 8 s on 4 vCPUs (AMD EPYC).", "r²SCAN single point, 7 runs: from 5 s (4 atoms, 8×8×8 k-mesh, spin-polarised, light settings) to 18 s (8 atoms, 256 k-points, spin-polarised, light settings) on 4 vCPUs, summing to 68 s.", "r²SCAN relaxation, 2 runs (4 atoms, 4 steps): 10 s (9×9×9 k-mesh) and 12 s (15×15×15 k-mesh) on 4 vCPUs.", "r²SCAN single point with band energies (4 atoms, 9×9×9 k-mesh, bands at 132 k-points): 7 s on 4 vCPUs (AMD EPYC).", "r²SCAN single point with density of states (4 atoms, 13×13×13 k-mesh): 21 s on 4 vCPUs (Intel Xeon).", "r²SCAN+SOC single point with density of states (4 atoms, 13×13×13 k-mesh): 8 s on 16 vCPUs (AMD EPYC).", "Together these used 11 vCPU-minutes."]}}